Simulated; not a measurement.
{"formula": "Na3AgO2", "space_group": "Ibam", "property": "point defect", "of": {"defect": "interstitial Na"}, "method": {"name": "HSE06 supercell at one k-point, with the atoms held where r²SCAN left them after a search in PBEsol, and corrected for its size", "program": "VASP 6.6.1, with our DFT code for the band gap and the permittivities, and pydefect 0.10.1 for the correction"}, "notes": ["Charges from +1 to −1 were calculated, in a supercell of 60 atoms whose images lie 10.2 Å apart. There, at one mean-value k-point, away from Γ, VASP relaxed six defect structures with PBEsol, and then, with r²SCAN, the best at each charge that the defect held. A relaxation stops, often at its first step in the second functional, once it is predicted to gain under 4 meV more in the first or 8 meV in the second, and that gain is counted. One that runs out of steps may have up to 50 meV left. The size correction (after Kumagai and Oba) uses a static permittivity of 6.8 to 7.1 by axis.", "Only its likeliest places were calculated, so a lower one may have been missed. Only the nearest neighbours are listed, so longer bonds may be left out.", "A shallow level's depth isn't the hybrid's own, since the model takes its mass and permittivity from the study in r²SCAN.", "The remaining notes are on the crystal's structure and ground state.", "r²SCAN puts Cu's and Ag's filled d levels too high, so such a compound's gap is typically 0.8 to 1.5 eV too narrow, and can close."], "caution": "Some of these results are doubtful; see the notes after them.", "values": {"host_band_gap_eV": 2.28, "stable_charges": [1, 0], "transition_levels": [{"charges": "+1/0", "above_valence_band_eV": 2.08, "below_conduction_band_eV": 0.2, "kind": "shallow donor"}]}, "structure": {"cell": {"a": 5.432, "b": 10.843, "c": 5.882}, "sites": [["Na", "4a", 0, 0, 0.25], ["Na", "8g", 0, 0.2604, 0.25], ["Ag", "4d", 0.5, 0, 0], ["O", "8j", 0.2258, 0.1353, 0]], "relaxed_in": "r²SCAN", "starting_structure": "a measured one from the Crystallography Open Database"}, "ground_state": {"method": "r²SCAN", "program": "our DFT code", "energy_above_hull_meV_per_atom": 0, "magnetic_order": "none"}, "notes_on_the_results": {"notes": ["VASP then ran HSE06 on two of the defect's structures and on the perfect cell, with the atoms held. Those are the states that were stable in r²SCAN or might become so, and the hybrid hasn't tested any other charge. The valence-band top is the perfect cell's highest level, moved by r²SCAN's step from its k-point to the true top, and the gap of 2.3 eV is HSE06's by our DFT code.", "As the Fermi level rises through the gap, the defect's charge goes from +1 to 0. (+1/0) is shallow: no deeper state of its electron was found, and a hydrogen-like model with a calculated band mass of 0.7 free-electron masses binds it by roughly 0.2 eV. No negative state was found to be stable in the gap.", "Counting from the valence-band top, the study from r²SCAN's energies, in the same gap, has (+1/0) shallow, about 0.2 eV from the conduction-band bottom by a hydrogen-like model.", "At a charge of +1, it has 2 O at 2.22 to 2.30 Å, 6 Na at 2.42 to 2.63 Å and 1 Ag at 2.57 Å.", "In HSE06 some of the charge is in a band at a charge of 0, so that state is left out.", "These further numbers aren't settled. A state at a charge of 0 isn't counted, since some of the charge is in a band. If it is counted, then by HSE06's own states, at +1 and 0, (+1/0) lies 0.01 eV inside the conduction band. The energy of so spread an electron depends on the cell. At its one k-point, the perfect crystal's lowest empty level lies 0.47 eV above the conduction-band bottom, and the electron gains up to 0.15 eV by exchange with itself.", "The remaining notes are on the crystal's structure and ground state.", "Learned potentials relaxed some other structures of this formula and put them higher, and DFT didn't calculate them, so one may still be lower."], "on_the_method": {"known_error": "This sort of defect wasn't checked systematically, but donors' levels deeper than 0.1 eV were 0.3 eV from measured ones on average, and anion vacancies' 0.5 eV."}}, "run_times": {"this_property": ["Our DFT code, r²SCAN single point (12 atoms, 72 k-points): 8 s on 4 vCPUs (AMD EPYC).", "Our DFT code, HSE06 single point with band energies (12 atoms, 75 k-points, bands at 1 k-point): 37 s on 16 vCPUs (AMD EPYC).", "Our DFT code, r²SCAN single point with band energies (12 atoms, 135 k-points, bands at 4 k-points): 12 s on 4 vCPUs (AMD EPYC).", "Our DFT code, r²SCAN DFPT Γ-point phonons, permittivity and Born charges with their ground state (12 atoms, 96 k-points, further k-points of its own for the field's response): 38 s on 16 vCPUs (AMD EPYC).", "pydefect, finite-size charge corrections, 7 runs: 2 to 3 s each on 4 vCPUs, summing to 15 s.", "Its runs, timed or not, include those on the perfect crystal, and the semilocal search for the defect's structures."]}}